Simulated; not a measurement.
{"material": "amorphous SiO₂/largely crystalline HfO₂ with an oxide layer of 75% Sm and 25% P", "family": "dipole layers between amorphous silica and largely crystalline hafnia", "design": {"dopant": "Sm", "codopant": "P", "share": 25}, "added_cations_1e14_per_cm2": {"P": 1.81, "Sm": 5.44}, "method": "Learned potentials made this structure. NEP89 quenched the two films, and PET-MAD relaxed them, and then, with every mass set to 25 u, melted the middle of the stack at 5000 K, held it at 3200 K for 4.5 ps, cooled it to 1400 K in 9 ps and then to 100 K, and relaxed it. r²SCAN in our DFT code at 500 eV (PAW, Γ point, dipole correction) then relaxed it for up to 12 steps, towards 0.12 eV/Å. Atoms tagged 0 stayed where the potentials put them, and those tagged 2 moved as one body. The undoped stacks' and crystalline oxides' values were calculated beforehand in our DFT code, with the same PAW files. A threshold shift is the vacuum step of a blank, which is the same stack with a layer of HfO₂, less this stack's. The learned potential is poor for open 4f shells, so it melted Y in place of Sm, and only the DFT relaxation tells the two apart. There Sm is trivalent, with its 4f electrons held in the core, so their levels are left out of the gap. In trials with P alone, no chain of bonds joined the silica to the hafnia in 3 of 16 cells. The shift of such a cell is that of two separate faces with the oxide between them, and not of a bonded gate stack.", "check_against_measurements": "This method missed its check: for six elements, differences between mean shifts were 0.32 V off, where 0.25 was allowed and predicting no change gives 0.44. That supports a large change's direction, and not its size. The other quantities are unchecked. No measured shift was compared for P. No measured shift was compared for Sm.", "limits": "There is no silicon channel, gate metal or fixed charge, and the layer was put at the interface by hand. The potentials have no explicit long-range electrostatics. PET-MAD's energies favour large dipoles more than r²SCAN's do, so it probably exaggerates differences between layers. The slab's free faces can set its gap. The melt's height is fixed by an assumed volume for each oxide, which the added thickness mostly repeats.", "note": "This is one small glass. Its step scatters from glass to glass by 0.6 to 1.2 V, depending on the layer, so only the mean of many is a prediction. A state's shares are as our DFT code divides it among the atoms, and another division would give other shares.", "caution": "Some of these results are doubtful; see the notes after them.", "zero_of_the_shifts": "The blank only adds HfO₂ to HfO₂, which should shift nothing, yet its vacuum step lies 0.26 ± 0.05 V from that of the stack with no layer, for an unknown cause. So the zero of these shifts is unsure by about that much, and those from the blank were mostly more negative than the measured ones.", "threshold_shift_of_all_cells_V": {"mean": -0.531, "standard_error": 0.08, "cells": 126, "mean_from_the_stack_with_no_layer": -0.278}, "r2SCAN": {"vacuum_step_hafnia_less_silica_eV": -1.719, "slab_gap_eV": 3.975, "highest_filled_state_shares": {"O": 0.95, "Si": 0.0, "Hf": 0.02, "Sm": 0.03, "P": 0.0}, "lowest_empty_state_shares": {"O": 0.39, "Si": 0.0, "Hf": 0.6, "Sm": 0.0, "P": 0.0}, "threshold_shift_V": 0.617, "largest_force_left_eV_per_angstrom": 0.349, "dopants": {"P": {"effective_coordination_number": 3.97, "oxygen_bond_angstrom": 1.535, "share_of_its_oxygens_on_Si": 0.25, "share_of_its_oxygens_on_Hf": 0.5}, "Sm": {"effective_coordination_number": 4.87, "oxygen_bond_angstrom": 2.298, "share_of_its_oxygens_on_Si": 0.38, "share_of_its_oxygens_on_Hf": 0.52}}, "Si_O_Si_bridges": 43, "oxygens_on_one_Si": 10, "O_O_bonds": 0}, "structure_from_the_learned_potentials": {"cell_angstrom": [10.5, 10.5, 30.0], "elements": "O Si O Si O O Si Si O Si O Si O O O O Si O O O O Si Si O O O Si O O O O O Si O O O O Si O O O O Si O O Si Si Si O O O Si O O Si O O O O O O Si Si O O O O O Si Si Si Si O O O O O Hf O Hf O Hf O O O O Hf O O O Hf O O O Hf Hf O O O O O Hf O O O Hf O O O O O Hf Hf Hf Hf Hf Hf O O Hf O O O O Hf Hf O Hf O O Hf O Hf O O O O Hf Hf Hf O O O O Sm P O Sm O O O O O Sm O O O Sm O P O Sm O O O Sm", "tags": "1100011110000011101010000110011010101000100101000000110010011111111111001212111211112212122112111112212212221221121221222122121222221111221212111111111111111111111111", "positions_angstrom": [[4.583, 7.794, 15.059], [7.24, 3.634, 10.908], [5.775, 4.204, 5.69], [0.482, 7.724, 6.334], [7.397, 4.171, 7.7], [3.046, 3.477, 9.995], [7.028, 3.218, 13.833], [5.585, 9.212, 11.134], [8.603, 3.434, 14.027], [7.151, 4.893, 6.254], [1.87, 5.605, 8.569], [2.647, 4.184, 8.58], [4.549, 8.046, 6.592], [10.038, 4.964, 7.565], [6.735, 2.647, 9.743], [6.873, 5.186, 10.577], [6.469, 6.631, 9.938], [0.224, 9.252, 5.789], [7.791, 7.522, 9.604], [6.677, 8.81, 7.704], [6.488, 3.162, 12.288], [1.114, 0.074, 6.242], [10.056, 5.0, 5.934], [2.691, 8.866, 8.495], [0.391, 0.531, 7.61], [0.858, 2.781, 10.887], [2.344, 2.176, 10.67], [0.072, 7.45, 7.909], [1.223, 1.496, 5.461], [10.267, 5.816, 10.1], [1.679, 8.716, 13.61], [8.544, 4.627, 5.43], [2.736, 9.754, 9.86], [0.797, 4.043, 5.454], [2.938, 1.773, 12.143], [3.434, 2.932, 5.745], [6.791, 9.874, 10.217], [5.918, 7.465, 7.223], [4.088, 4.281, 7.844], [10.306, 6.548, 5.452], [2.134, 2.777, 20.515], [8.363, 1.619, 7.795], [0.286, 5.98, 8.59], [9.696, 1.078, 9.947], [2.669, 10.062, 6.295], [9.848, 4.502, 14.089], [9.507, 0.617, 8.418], [7.537, 9.067, 9.05], [5.611, 6.534, 8.515], [2.092, 7.518, 6.282], [8.942, 9.605, 8.522], [4.738, 3.371, 6.648], [8.801, 3.28, 11.101], [10.084, 1.361, 12.605], [7.131, 2.637, 8.185], [1.788, 3.089, 7.707], [10.268, 4.94, 12.582], [5.706, 2.26, 7.418], [6.842, 6.506, 6.286], [6.22, 4.428, 14.505], [2.388, 0.844, 9.72], [9.918, 2.086, 11.186], [5.926, 5.082, 15.941], [5.662, 7.564, 11.025], [6.639, 6.571, 15.895], [4.239, 9.682, 10.381], [5.58, 9.867, 12.576], [1.726, 9.156, 10.982], [1.284, 8.147, 12.164], [0.187, 6.151, 11.623], [1.808, 2.898, 6.07], [3.081, 8.616, 6.929], [6.833, 8.975, 15.258], [1.966, 9.14, 24.566], [5.37, 2.845, 20.365], [5.466, 9.138, 24.562], [5.511, 6.085, 20.796], [8.82, 9.66, 18.808], [9.254, 8.129, 20.222], [3.716, 2.74, 24.129], [2.053, 3.25, 17.385], [3.81, 1.706, 20.516], [5.453, 0.286, 20.807], [7.76, 3.26, 19.162], [3.719, 4.21, 22.738], [7.218, 4.208, 22.747], [1.745, 4.242, 19.15], [1.974, 6.697, 24.511], [6.936, 8.61, 19.498], [0.215, 4.213, 22.75], [7.215, 2.736, 24.133], [0.57, 3.578, 14.734], [5.13, 0.429, 16.916], [8.965, 6.696, 24.518], [3.592, 6.674, 20.32], [0.361, 1.406, 20.437], [5.541, 8.297, 17.3], [9.074, 4.264, 17.23], [1.704, 7.881, 20.079], [1.969, 3.888, 24.558], [7.22, 1.483, 22.547], [5.387, 9.774, 18.721], [3.724, 6.738, 22.552], [0.208, 1.487, 22.552], [3.368, 10.419, 14.749], [5.468, 5.327, 23.035], [0.213, 9.458, 22.753], [7.219, 6.736, 22.556], [7.665, 5.773, 18.633], [3.714, 9.458, 22.746], [8.964, 3.887, 24.566], [0.099, 6.697, 20.47], [2.676, 8.4, 15.33], [3.717, 7.989, 24.139], [2.169, 9.527, 19.112], [0.216, 7.991, 24.146], [8.966, 5.328, 23.042], [1.69, 6.725, 15.892], [5.467, 1.444, 24.498], [7.216, 7.988, 24.143], [3.715, 1.483, 22.547], [8.927, 0.679, 20.767], [7.218, 9.455, 22.748], [5.467, 6.694, 24.512], [7.022, 1.72, 20.362], [0.214, 2.74, 24.136], [3.507, 0.661, 18.779], [5.467, 0.072, 23.029], [0.218, 6.739, 22.561], [8.964, 9.139, 24.57], [1.964, 0.075, 23.035], [5.463, 3.886, 24.559], [7.358, 6.854, 20.38], [4.016, 8.547, 19.579], [2.49, 9.394, 17.087], [8.926, 5.595, 20.981], [1.964, 1.448, 24.503], [8.964, 0.076, 23.036], [3.167, 1.029, 16.446], [1.969, 5.329, 23.036], [3.346, 5.404, 18.88], [8.962, 1.445, 24.509], [9.193, 8.402, 17.419], [2.049, 0.207, 20.913], [1.33, 1.545, 13.833], [7.817, 4.342, 18.098], [8.945, 0.717, 17.123], [10.041, 6.558, 16.799], [1.885, 5.49, 20.97], [3.376, 2.475, 14.996], [1.189, 1.022, 15.918], [0.042, 2.815, 19.14], [6.62, 4.116, 17.099], [4.658, 1.076, 13.379], [10.196, 7.681, 12.03], [1.782, 6.577, 11.86], [9.5, 5.786, 14.929], [7.11, 0.47, 16.101], [4.399, 5.213, 16.203], [5.897, 7.956, 15.859], [0.316, 10.418, 19.014], [10.342, 2.313, 17.016], [7.064, 0.504, 18.743], [6.553, 1.805, 14.461], [0.384, 5.709, 18.727], [2.543, 4.503, 15.683]]}, "structure_after_r2SCAN": {"cell_angstrom": [10.5, 10.5, 30.0], "elements": "O Si O Si O O Si Si O Si O Si O O O O Si O O O O Si Si O O O Si O O O O O Si O O O O Si O O O O Si O O Si Si Si O O O Si O O Si O O O O O O Si Si O O O O O Si Si Si Si O O O O O Hf O Hf O Hf O O O O Hf O O O Hf O O O Hf Hf O O O O O Hf O O O Hf O O O O O Hf Hf Hf Hf Hf Hf O O Hf O O O O Hf Hf O Hf O O Hf O Hf O O O O Hf Hf Hf O O O O Sm P O Sm O O O O O Sm O O O Sm O P O Sm O O O Sm", "tags": "1100011110000011101010000110011010101000100101000000110010011111111111001212111211112212122112111112212212221221121221222122121222221111221212111111111111111111111111", "positions_angstrom": [[4.251, 8.035, 15.273], [7.279, 3.677, 10.915], [5.775, 4.204, 5.69], [0.482, 7.724, 6.334], [7.397, 4.171, 7.7], [2.924, 3.518, 10.026], [6.974, 3.449, 13.919], [5.574, 9.199, 11.111], [8.536, 3.687, 14.205], [7.151, 4.893, 6.254], [1.87, 5.605, 8.569], [2.647, 4.184, 8.58], [4.549, 8.046, 6.592], [10.038, 4.964, 7.565], [6.753, 2.675, 9.76], [6.929, 5.212, 10.541], [6.476, 6.639, 9.925], [0.224, 9.252, 5.789], [7.798, 7.528, 9.596], [6.677, 8.81, 7.704], [6.533, 3.359, 12.341], [1.114, 0.074, 6.242], [10.056, 5.0, 5.934], [2.691, 8.866, 8.495], [0.391, 0.531, 7.61], [0.871, 2.607, 11.203], [2.354, 2.158, 10.694], [0.072, 7.45, 7.909], [1.223, 1.496, 5.461], [10.285, 5.949, 10.102], [1.373, 9.189, 13.615], [8.544, 4.627, 5.43], [2.735, 9.785, 9.838], [0.797, 4.043, 5.454], [3.069, 1.78, 12.095], [3.434, 2.932, 5.745], [6.782, 9.874, 10.205], [5.918, 7.465, 7.223], [4.088, 4.281, 7.844], [10.306, 6.548, 5.452], [2.037, 3.471, 20.366], [8.363, 1.619, 7.795], [0.286, 5.98, 8.59], [9.745, 1.083, 9.937], [2.669, 10.062, 6.295], [9.748, 4.772, 14.007], [9.507, 0.617, 8.418], [7.537, 9.067, 9.05], [5.611, 6.534, 8.515], [2.092, 7.518, 6.282], [8.942, 9.605, 8.522], [4.738, 3.371, 6.648], [8.83, 3.274, 11.087], [9.801, 1.277, 12.676], [7.131, 2.637, 8.185], [1.788, 3.089, 7.707], [9.758, 5.298, 12.472], [5.706, 2.26, 7.418], [6.842, 6.506, 6.286], [6.142, 4.636, 14.613], [2.404, 0.883, 9.678], [9.84, 2.002, 11.255], [5.746, 5.335, 16.015], [5.66, 7.555, 11.008], [6.406, 6.853, 15.947], [4.233, 9.674, 10.358], [5.558, 9.835, 12.55], [1.696, 9.251, 10.967], [1.066, 8.447, 12.219], [-0.049, 6.455, 11.618], [1.808, 2.898, 6.07], [3.081, 8.616, 6.929], [6.498, 9.152, 15.065], [1.827, 9.88, 24.551], [5.238, 3.494, 20.289], [5.327, 9.878, 24.547], [5.367, 6.725, 20.825], [8.691, 10.371, 18.823], [9.178, 8.73, 20.0], [3.578, 3.48, 24.113], [1.744, 4.157, 17.194], [3.68, 2.368, 20.464], [5.296, 0.96, 20.811], [7.713, 3.93, 19.329], [3.58, 4.95, 22.722], [7.079, 4.949, 22.731], [1.616, 4.961, 19.017], [1.836, 7.437, 24.495], [6.8, 9.287, 19.596], [0.076, 4.953, 22.734], [7.076, 3.476, 24.117], [0.539, 3.825, 14.385], [5.086, 0.769, 16.795], [8.826, 7.436, 24.502], [3.452, 7.342, 20.315], [0.232, 2.108, 20.376], [5.508, 8.722, 17.348], [8.835, 4.948, 17.282], [1.593, 8.571, 20.156], [1.83, 4.629, 24.543], [7.081, 2.224, 22.531], [5.281, 10.337, 18.688], [3.585, 7.478, 22.537], [0.069, 2.227, 22.536], [3.194, 10.743, 14.734], [5.33, 6.067, 23.019], [0.074, 10.198, 22.737], [7.08, 7.476, 22.54], [7.399, 6.386, 18.655], [3.576, 10.198, 22.73], [8.825, 4.627, 24.551], [-0.01, 7.351, 20.454], [2.425, 8.863, 15.411], [3.578, 8.729, 24.124], [2.057, 10.178, 19.143], [0.077, 8.732, 24.13], [8.827, 6.068, 23.027], [1.405, 7.27, 15.913], [5.328, 2.184, 24.483], [7.077, 8.728, 24.127], [3.576, 2.223, 22.531], [8.796, 1.345, 20.76], [7.079, 10.196, 22.732], [5.328, 7.434, 24.496], [6.869, 2.348, 20.355], [0.075, 3.48, 24.121], [3.422, 1.297, 18.689], [5.328, 0.812, 23.014], [0.079, 7.479, 22.545], [8.825, 9.88, 24.555], [1.825, 0.816, 23.02], [5.324, 4.626, 24.544], [7.193, 7.504, 20.377], [3.894, 9.206, 19.594], [2.341, 9.837, 17.15], [8.789, 6.305, 20.977], [1.825, 2.188, 24.488], [8.825, 0.816, 23.02], [3.15, 1.482, 16.391], [1.83, 6.069, 23.021], [3.22, 6.128, 18.847], [8.823, 2.185, 24.494], [8.644, 9.228, 17.23], [1.946, 0.932, 20.892], [1.273, 1.614, 13.726], [7.622, 4.936, 18.198], [8.899, 1.364, 17.261], [9.67, 7.186, 16.796], [1.747, 6.157, 20.944], [3.376, 2.848, 14.992], [1.163, 1.502, 15.974], [-0.069, 3.465, 19.046], [6.418, 4.513, 17.282], [4.762, 1.141, 13.399], [9.995, 8.024, 11.872], [1.503, 6.814, 12.154], [9.626, 6.021, 14.961], [7.246, 0.535, 16.086], [4.222, 5.444, 16.245], [5.652, 8.238, 15.908], [0.202, 11.029, 19.063], [10.206, 3.02, 16.812], [6.911, 1.134, 18.728], [6.584, 2.009, 14.509], [0.218, 6.419, 18.693], [2.362, 5.081, 15.316]]}, "notes_on_the_results": {"known_limit": "Where our DFT code holds a lanthanide's 4f shell in the core, it uses pslibrary's PAW files with an added f projector. That projector was set by agreement with VASP, so a repeat in VASP isn't wholly independent. "}, "run_times": ["melt and quench of 2 cells with the learned potential PET-MAD, 64 runs (166 atoms): 2,978 to 6,451 s each on 4 vCPUs (AMD EPYC, Intel Xeon).", "r²SCAN relaxation in our DFT code, 128 runs (166 atoms): 169 to 1,270 s each on 16 vCPUs (AMD EPYC, Intel Xeon).", "HSE06 single point in our DFT code, 3 runs (166 atoms): 434 to 578 s each on 16 vCPUs (AMD EPYC)."]}